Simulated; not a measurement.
{"material": "amorphous Si₉₀H₁₀ at 2.267 g/cm³", "family": "covalent amorphous films", "design": {"base": "Si", "second": "H", "second_percent": 10, "third": null, "third_percent": 0, "fourth": null, "fourth_percent": 0, "packing": 99}, "nominal_atomic_percent": {"H": 10.0, "Si": 90.0}, "method": "One cell of this glass, which learned potentials quenched from the melt and DFT then relaxed. One cell's values scatter about the glass's. Springs hindered gas molecules from forming while it was hot, and where there is Si they also hinder any O from bonding to C or H. The density is an input. So fast a quench leaves far more dangling bonds than a real film has, and the composition may really crystallise or unmix. VASP then calculated the cells in r²SCAN+rVV10 at one k-point, without spin. A cell counts as relaxed if no force is over 0.15 eV/Å. A learned potential proposes how the ions follow a strain or a field, and directions in which it slides are pinned. That can leave one cell's modulus a fifth too high. The moduli are Voigt's averages, an upper bound. Neighbours are counted within 0.4 Å of the sum of their covalent radii but not across four-membered rings, and their means are over the atoms other than hydrogen. The mean bond length averages each kind of bond's median, and leaves out bonds to hydrogen. The formation energy is from the elements' crystals and molecules, whose runs had their own cutoff and k-meshes, with no correction. The electrons' responses are plain r²SCAN's. The spectrum is of independent electrons on a finer mesh, with the empty bands raised by HSE06's shift. The index is at 633 nm, from ε∞ in a finite field, with that spectrum's dispersion. A defect's absorption can pull a cell's index below √ε∞.", "check_against_measurements": {"summary": "Against measurements on deposited films, at their measured densities, this method's mean error, and its root-mean-square error in a change, were: Young's modulus 15% high and 31% (9 cases, and 4 with no value); index 31% high and 76% (10 cases, and 7 with no value); dielectric constant κ 4% low and 23% (13 cases, and 1 with no value). Over amorphous materials of all sorts, they were 1% high and 2% for 50 bond lengths, and 1% high and 13% for 53 coordination numbers. The index did no better than predicting no change. No formation energy or thermal conductivity was compared.", "properties": {"Young's modulus": {"bar": "missed, with an error in a change of 31%, against a bar of 22% and 143% for predicting no change", "least_change_taken_as_resolved": "37%"}, "dielectric constant κ": {"bar": "missed, with an error in a change of 23%, against a bar of 15% and 40% for predicting no change", "least_change_taken_as_resolved": "27%"}, "mean bond length": {"bar": "missed, with an error in a change of 2.7% among films, against a bar of 2% and 22% for predicting no change", "least_change_taken_as_resolved": "4%"}, "mean coordination number": {"bar": "missed, with an error in a change of 13% (15% among films), against a bar of 10% and 69% for predicting no change", "least_change_taken_as_resolved": "17%"}}, "failed": {"refractive index": "an error in a change of 76%, against a bar of 3.5% and 18% for predicting no change"}}, "atoms_in_the_cell": {"H": 12, "Si": 99}, "density_g_per_cm3": 2.267, "youngs_modulus_gpa": 110.099, "mean_coordination": 4.02, "mean_bond_length_angstrom": 2.34, "formation_energy_ev_per_atom": 0.266, "pressure_gpa": 2.439, "bulk_modulus_gpa": 76.557, "shear_modulus_gpa": 43.679, "failures": [], "structure_from_the_learned_potential": {"cubic_cell_side_angstrom": 12.694, "positions_angstrom": {"H": [[0.433, 8.103, 1.548], [1.623, 6.057, 9.659], [0.106, 2.569, 8.824], [4.418, 4.92, 9.508], [0.935, 5.337, 5.464], [8.588, 2.423, 10.322], [0.578, 4.011, 10.135], [2.444, 2.206, 9.677], [10.763, 5.183, 9.217], [0.11, 2.164, 11.671], [9.543, 9.93, 12.304], [5.769, 3.99, 0.689]], "Si": [[5.869, 10.501, 8.509], [2.318, 6.817, 2.657], [11.175, 7.722, 11.865], [0.878, 7.731, 4.308], [9.943, 1.847, 0.527], [3.616, 6.021, 6.974], [7.3, 6.197, 5.434], [4.217, 0.554, 11.325], [6.555, 0.364, 11.575], [7.481, 10.354, 1.641], [2.649, 4.025, 7.7], [6.098, 9.245, 10.482], [5.126, 9.369, 4.102], [11.271, 7.231, 4.718], [1.242, 2.346, 4.712], [10.313, 8.438, 2.902], [7.435, 0.606, 3.243], [4.464, 7.6, 10.867], [8.949, 11.08, 5.873], [10.467, 10.385, 9.126], [6.326, 1.923, 8.502], [6.074, 2.814, 1.552], [4.348, 2.338, 7.242], [4.148, 8.289, 2.194], [11.188, 3.873, 6.279], [3.217, 0.36, 7.266], [6.927, 2.88, 3.659], [12.311, 11.776, 11.67], [12.601, 1.206, 8.273], [5.079, 5.731, 12.12], [9.518, 11.04, 0.625], [8.339, 8.149, 1.57], [5.273, 6.24, 1.694], [11.385, 0.971, 2.169], [0.813, 12.32, 9.713], [7.658, 1.257, 0.927], [6.952, 4.681, 11.218], [10.602, 4.151, 0.264], [10.45, 5.467, 7.783], [7.961, 7.925, 10.051], [2.763, 3.221, 3.173], [1.354, 10.091, 4.287], [0.863, 3.618, 1.826], [11.042, 7.629, 7.099], [1.148, 8.69, 10.006], [8.684, 9.841, 3.904], [3.893, 5.259, 3.334], [1.914, 11.109, 2.221], [1.124, 0.668, 6.322], [7.576, 5.997, 2.015], [8.346, 4.809, 3.852], [9.611, 2.109, 6.299], [7.021, 5.978, 9.291], [6.366, 10.719, 12.257], [11.766, 5.101, 2.049], [7.461, 9.673, 6.978], [9.127, 0.398, 4.774], [9.269, 12.345, 9.642], [10.704, 4.911, 4.206], [5.103, 5.427, 5.319], [8.151, 5.318, 7.439], [4.752, 6.279, 8.978], [6.941, 12.461, 9.263], [4.196, 11.338, 12.636], [0.42, 12.515, 1.042], [7.09, 8.473, 5.003], [10.43, 0.664, 7.899], [0.55, 8.4, 7.797], [4.027, 12.199, 2.116], [8.938, 7.469, 12.092], [0.992, 1.945, 0.166], [11.821, 7.412, 1.353], [2.812, 0.767, 9.529], [10.975, 11.241, 7.016], [2.183, 7.705, 6.269], [0.839, 4.029, 6.199], [12.636, 11.577, 5.418], [7.111, 2.48, 10.6], [1.684, 5.959, 0.389], [9.199, 8.71, 8.236], [8.587, 5.275, 0.027], [2.87, 9.594, 0.662], [3.73, 10.828, 7.515], [12.044, 2.75, 3.451], [2.357, 7.91, 11.815], [3.129, 4.5, 11.878], [5.726, 3.223, 5.593], [3.321, 9.642, 5.563], [12.272, 5.674, 11.996], [5.953, 11.403, 3.161], [11.921, 9.638, 10.816], [3.219, 2.263, 12.495], [10.996, 12.135, 3.827], [1.647, 10.432, 8.594], [4.038, 1.799, 1.898], [1.918, 4.608, 9.862], [11.211, 10.525, 2.183], [7.62, 3.099, 6.972], [10.164, 0.038, 11.775]]}}, "structure_relaxed_by_dft": {"cubic_cell_side_angstrom": 12.694, "positions_angstrom": {"H": [[0.441, 8.183, 1.55], [1.628, 6.074, 9.659], [0.199, 2.598, 8.863], [4.385, 4.91, 9.505], [0.89, 5.396, 5.547], [8.65, 2.486, 10.253], [0.583, 4.006, 10.123], [2.458, 2.247, 9.67], [10.737, 5.233, 9.304], [0.11, 2.219, 11.68], [9.641, 9.878, 12.313], [5.827, 3.937, 0.677]], "Si": [[5.844, 10.508, 8.459], [2.313, 6.813, 2.656], [11.162, 7.742, 11.811], [0.863, 7.728, 4.298], [9.944, 1.816, 0.548], [3.633, 6.058, 6.963], [7.358, 6.201, 5.422], [4.271, 0.582, 11.293], [6.598, 0.397, 11.584], [7.332, 10.261, 1.447], [2.665, 4.058, 7.702], [6.077, 9.234, 10.409], [5.126, 9.343, 4.045], [11.267, 7.136, 4.721], [1.219, 2.39, 4.733], [10.301, 8.264, 2.879], [7.469, 0.598, 3.319], [4.451, 7.607, 10.845], [8.991, 11.077, 5.998], [10.445, 10.341, 9.127], [6.344, 1.933, 8.479], [6.096, 2.769, 1.566], [4.355, 2.376, 7.246], [4.142, 8.276, 2.143], [11.193, 3.881, 6.355], [3.239, 0.394, 7.263], [6.909, 2.864, 3.69], [12.317, 11.783, 11.663], [12.618, 1.248, 8.31], [5.081, 5.741, 12.101], [9.373, 11.039, 0.546], [8.294, 8.106, 1.597], [5.265, 6.207, 1.684], [11.415, 0.937, 2.174], [0.848, 12.329, 9.712], [7.693, 1.191, 0.999], [6.942, 4.651, 11.215], [10.592, 4.127, 0.244], [10.451, 5.469, 7.85], [7.948, 7.904, 10.066], [2.782, 3.204, 3.205], [1.351, 10.083, 4.267], [0.913, 3.651, 1.81], [11.025, 7.618, 7.09], [1.173, 8.698, 9.982], [8.764, 9.865, 4.056], [3.889, 5.259, 3.356], [1.933, 11.104, 2.203], [1.133, 0.719, 6.34], [7.56, 5.928, 2.003], [8.371, 4.765, 3.855], [9.631, 2.12, 6.345], [7.007, 5.954, 9.293], [6.285, 10.724, 12.141], [11.807, 5.127, 1.987], [7.435, 9.655, 6.969], [9.138, 0.39, 4.865], [9.243, 12.306, 9.623], [10.738, 4.776, 4.192], [5.136, 5.488, 5.32], [8.159, 5.32, 7.45], [4.742, 6.273, 8.974], [6.909, 12.463, 9.238], [4.126, 11.364, 12.571], [0.475, 12.572, 1.005], [7.098, 8.468, 4.97], [10.449, 0.697, 7.953], [0.541, 8.411, 7.785], [4.059, 12.174, 2.084], [8.93, 7.469, 12.113], [1.026, 1.986, 0.146], [11.865, 7.442, 1.271], [2.834, 0.805, 9.526], [11.032, 11.276, 7.084], [2.182, 7.715, 6.253], [0.831, 4.059, 6.238], [0.007, 11.564, 5.482], [7.172, 2.463, 10.573], [1.677, 5.942, 0.381], [9.173, 8.668, 8.234], [8.586, 5.259, 0.012], [2.86, 9.588, 0.623], [3.725, 10.844, 7.46], [12.059, 2.78, 3.397], [2.338, 7.894, 11.798], [3.138, 4.502, 11.875], [5.71, 3.272, 5.592], [3.331, 9.635, 5.516], [12.25, 5.67, 12.003], [6.024, 11.36, 3.1], [11.937, 9.645, 10.784], [3.258, 2.273, 12.486], [11.069, 12.226, 3.941], [1.655, 10.442, 8.56], [4.037, 1.78, 1.91], [1.92, 4.617, 9.854], [10.49, 10.528, 2.541], [7.625, 3.117, 6.952], [10.15, 0.028, 11.756]]}}, "run_times": ["melt and quenches on learned NEPs in LAMMPS, and an anneal on PET-MAD-S 1.6, 6 runs (105 to 111 atoms): 4,664 to 6,010 s each on 4 vCPUs (AMD EPYC).", "r²SCAN+rVV10 relaxation in VASP, 6 runs (105 to 111 atoms): 240 to 529 s each on 16 vCPUs (AMD EPYC).", "r²SCAN response to a field in VASP, 3 runs (105 to 106 atoms): 598 to 1,487 s each on 16 vCPUs (AMD EPYC, Intel Xeon).", "r²SCAN+rVV10 force constants in VASP, 3 runs (105 to 106 atoms): 420 to 460 s each on 16 vCPUs (AMD EPYC).", "r²SCAN+rVV10 elastic constants in VASP, 6 runs (105 to 111 atoms): 507 to 796 s each on 16 vCPUs (AMD EPYC).", "HSE06 levels in VASP, 4 runs (105 to 111 atoms): 67 to 106 s each on 16 vCPUs (AMD EPYC).", "r²SCAN optical spectrum in VASP, 4 runs (105 to 111 atoms): 235 to 373 s each on 16 vCPUs (AMD EPYC).", "r²SCAN response to a field in VASP, with no result: 66 s on 16 vCPUs (AMD EPYC)."]}